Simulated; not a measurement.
{"formula": "Pb2ZrTiO6", "space_group": "P4mm", "property": "relaxed structure and formation energy", "method": {"name": "r²SCAN", "program": "dft", "known_error": "On oxides and halides in our tests, it missed measured formation enthalpies by 0.07 eV per atom and volumes by 1% on average. Its competing phases and elements may have used any of our builds. Put on one zero, their energies agreed within 0.13 meV per atom in nine of ten, but about one magnetic run in fifty ended in another state."}, "notes": ["The values with spin–orbit coupling rest on a further run, with no atom moved. All the others leave it out. In our tests on four compounds of Pb, formation energies lay 0.12 eV per atom below measured enthalpies on average without the coupling, and 0.03 below with it.", "The hull is built from a list of measured and predicted phases of these elements, in the same method. Most of those were relaxed by a learned potential and then loosely by DFT, which in a few left the potential's cell as it was.", "In our tests the cohesive energies of 22 transition metals missed by 0.4 eV per atom on average, and a compound carries its elements' errors in proportion.", "Without spin–orbit coupling, which lowers free atoms of Tl, Pb, Bi and Po, the cohesive energy is too high.", "A label such as O1 counts that element's sites, in the structure's order.", "The formation energy is relative to fcc Pb, ω-Zr (lower in r²SCAN than its usual form), ω-Ti (lower in r²SCAN than its usual form) and O₂ molecules.", "The relaxed crystal is itself among the listed phases, one from the Materials Project.", "The gap in r²SCAN is typically 20 to 30% too narrow, by our tests.", "With spin–orbit coupling a gap in r²SCAN is usually too narrow, so it needn't be nearer the real one than the gap without."], "structure": {"cell": {"a": 5.646, "c": 4.325}, "sites": [["Pb", "2c", 0.5, 0, 0], ["Zr", "1a", 0, 0, 0.4383], ["Ti", "1b", 0.5, 0.5, 0.4484], ["O", "1a", 0, 0, 0.8945], ["O", "1b", 0.5, 0.5, 0.8512], ["O", "4d", 0.2583, 0.2583, 0.3533]], "relaxed_in": "r²SCAN", "before_relaxation": {"source": "a calculated one from the Materials Project", "space_group": "P1", "cell": {"a": 4.194, "b": 5.775, "c": 5.855, "alpha": 88.52, "beta": 88.91, "gamma": 89.3}, "sites": [["Pb", "1a", 0, 0, 0], ["Pb", "1a", 0.0053, 0.5135, 0.4771], ["Zr", "1a", 0.5477, 0.0207, 0.5337], ["Ti", "1a", 0.5208, 0.5155, 0.0263], ["O", "1a", 0.0592, 0.0367, 0.5753], ["O", "1a", 0.0856, 0.5344, 0.0606], ["O", "1a", 0.5755, 0.2834, 0.818], ["O", "1a", 0.5821, 0.7822, 0.8246], ["O", "1a", 0.5858, 0.299, 0.3018], ["O", "1a", 0.587, 0.7696, 0.3004]]}}, "values": {"formation_energy_eV_per_atom": -2.623, "energy_above_hull_meV_per_atom": 21, "cohesive_energy_eV_per_atom": 5.93, "band_gap_eV": 2.8, "gap_is_direct": false, "least_direct_gap_eV": 3.38, "density_g_per_cm3": 7.82, "volume_Å3_per_atom": 13.79, "magnetic_order": "none", "formation_energy_with_spin_orbit_eV_per_atom": -2.559, "band_gap_with_spin_orbit_eV": 2.62, "least_direct_gap_with_spin_orbit_eV": 3.08, "dimensions_of_bonding": 3, "is_polar": true, "nearest_neighbours_Å": {"Ti–O": 1.74, "Zr–O": 1.97, "Pb–O": 2.51}, "neighbours": {"Pb": "8 O (4 at 2.51, 2 at 2.86 and 2 at 2.90 Å) [4 more O at 3.44 Å]", "Zr": "6 O (1 at 1.97, 4 at 2.10 and 1 at 2.35 Å) [ZrO₆ octahedron, uneven bonds, angles 80 to 100°]", "Ti": "5 O (1 at 1.74 and 4 at 1.97 Å) [TiO₅ square pyramid; 1 more O at 2.58 Å]", "O1": "2 Zr at 1.97 and 2.35 Å (180° apart) and 4 Pb at 2.86 Å", "O2": "1 Ti at 1.74 Å and 4 Pb at 2.90 Å", "O3": "1 Ti at 1.97 Å, 1 Zr at 2.10 Å (Ti–O–Zr 158°) and 2 Pb at 2.51 Å"}, "shortest_distances_of_other_pairs_Å": {"Pb–Zr": 3.4, "Pb–Ti": 3.43, "Pb–Pb": 3.99, "Zr–Ti": 3.99}, "lowest_mixture_of_other_formulas": [{"formula": "PbTiO3", "space_group": "P4mm", "share_of_atoms": 0.5, "formation_energy_eV_per_atom": -2.544, "structure_is_from": "the Materials Project"}, {"formula": "ZrO2", "space_group": "P2_1/c", "share_of_atoms": 0.3, "formation_energy_eV_per_atom": -3.742, "structure_is_from": "the Materials Project"}, {"formula": "PbO", "space_group": "P4/nmm", "share_of_atoms": 0.2, "formation_energy_eV_per_atom": -1.248, "structure_is_from": "the Materials Project"}], "energy_above_that_mixture_meV_per_atom": 21}, "notes_on_the_results": {"notes": ["DFT reaches this structure both by itself and after a learned potential has taken the relaxation's first steps. No distortion of lower symmetry was looked for, except any that an order of spins or orbitals brings, so the crystal may be unstable against one.", "The crystal's relaxation began in space group P1 with 10 atoms in the primitive cell, and ended within 0.03 Å of the higher symmetry of space group P4mm.", "Through its 8 O, Pb shares faces with 4 Pb and 2 Zr, edges with 2 Ti, and corners with 4 Pb, 2 Zr and 2 Ti. Through its 6 O, Zr shares faces with 4 Pb, and corners with 4 Pb, 2 Zr (Zr–O–Zr 180°) and 4 Ti. Through its 5 O, Ti shares edges with 4 Pb, and corners with 4 Pb and 4 Zr.", "Another structure of this formula, one from the Materials Project in space group Cm, lies 8 meV per atom above the crystal.", "No moments survive from a start with parallel spins.", "The band gap is indirect, from M to Z. The least direct gap lies at M."]}, "run_times": {"relaxation_and_ground_state": ["The learned potential PET-MAD, first guess at the structure, which DFT may not use (10 atoms): 17 s on 4 vCPUs (AMD EPYC).", "r²SCAN single point, 3 runs (10 atoms): from 7 s (48 k-points) to 20 s (64 k-points, spin-polarised) on 4 vCPUs (AMD EPYC), summing to 46 s.", "r²SCAN relaxation, 2 runs (10 atoms): 11 s (280 k-points, 2 steps) and 13 s (64 k-points, 8 steps) on 16 vCPUs (AMD EPYC).", "r²SCAN relaxation (10 atoms, 48 k-points, 7 steps): 17 s on 4 vCPUs (AMD EPYC).", "r²SCAN single point with band energies (10 atoms, 64 k-points, bands at 220 k-points): 12 s on 16 vCPUs (AMD EPYC).", "r²SCAN single point with band energies, 2 runs (10 atoms, 64 k-points): 10 s (bands at 17 k-points) and 15 s (bands at 67 k-points) on 4 vCPUs (AMD EPYC).", "r²SCAN+SOC single point with band energies, 2 runs (10 atoms, 48 k-points): 9 s (bands at 13 k-points) and 28 s (with a search for the band edges over many further k-points) on 16 vCPUs (AMD EPYC).", "Together these used 26 vCPU-minutes."]}}